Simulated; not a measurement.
{"formula": "Ca3MnN3", "space_group": "P6_3/m", "property": "electronic permittivity and Born charges", "method": {"name": "HSE06 perturbation theory, with the ions held, on the structure from r²SCAN, in its magnetic order", "program": "dft", "known_error": "In our tests of HSE06 on 15 magnetic insulators, beside four in which it gave no value or didn't finish, the electronic permittivity was typically 6% from the measured one, and no crystal's mean error was much over 10%, except in two compounds of Eu, whose values were 20 and 51% too high."}, "notes": ["The indices and the reflectance, at normal incidence, hold well below the gap and above the vibrations, and the polarisability is by Clausius and Mossotti's relation. A single permittivity is a mean over directions, and the single index and the reflectance follow from the mean electronic permittivity. The principal indices are listed lowest first, and the birefringence is their spread.", "Tensors have x along a and y in the plane of a and b, and a Born tensor is that of the atom at its site's listed position, with a row for each direction of the field.", "The structure's stability wasn't tested in HSE06.", "The remaining notes are on the crystal's structure and ground state.", "r²SCAN can choose the wrong magnetic order, or give one to a crystal that really has none."], "caution": "Some of these results are doubtful; see the notes after them.", "values": {"electronic_permittivity": 5.98, "refractive_index": 2.45, "principal_refractive_indices": [2.352, 2.352, 2.624], "birefringence": 0.272, "reflectance_below_the_gap": 0.176, "electronic_polarisability_Å3_per_formula_unit": 16.6, "electronic_permittivity_tensor": [[5.53, 0, 0], [0, 5.53, 0], [0, 0, 6.89]], "born_charges_e": [{"site": "Ca", "mean": 2.37, "tensor": [[1.69, -0.7, 0], [-0.76, 2.82, 0], [0, 0, 2.61]]}, {"site": "Mn", "mean": 0.17, "tensor": [[2.13, 0, 0], [0, 2.13, 0], [0, 0, -3.75]]}, {"site": "N", "mean": -2.43, "tensor": [[-3.87, -0.1, 0], [-0.05, -2.06, 0], [0, 0, -1.36]]}]}, "structure": {"cell": {"a": 7.161, "c": 5.005}, "sites": [["Ca", "6h", 0.3665, 0.0947, 0.25], ["Mn", "2c", "1/3", "2/3", 0.25], ["N", "6h", 0.1118, 0.7116, 0.25]], "relaxed_in": "r²SCAN", "starting_structure": "a calculated one from the Open Quantum Materials Database"}, "ground_state": {"method": "r²SCAN", "program": "dft", "energy_above_hull_meV_per_atom": 24, "magnetic_order": "antiferromagnetic"}, "notes_on_the_results": {"notes": ["Where the gap without exact exchange is narrow or closed, as it is here, HSE06's electronic permittivity can be far off.", "The remaining notes are on the crystal's structure and ground state.", "The crystal lies 24 meV per atom above another structure of this formula, one from the Materials Project in space group Cmcm.", "Calculated moments can open a gap as narrow as this crystal's in one that is really a metal, as r²SCAN's do in TaSe₂, though a real gap may also be wider."]}, "run_times": {"this_property": ["HSE06 single point (14 atoms, 45 k-points, spin-polarised): 59 s on 16 vCPUs (Intel Xeon).", "HSE06 DFPT permittivity and Born charges with their ground state (14 atoms, 45 k-points, further k-points of its own for the field's response, spin-polarised): 12 min on 32 vCPUs (Intel Xeon).", "Together these used 6.6 vCPU-hours."]}}